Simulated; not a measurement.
{"formula": "Ti2InGa", "space_group": "P4/mmm", "property": "electric field gradients and quadrupole couplings", "method": {"name": "r²SCAN", "program": "dft", "known_error": "In our tests on 74 crystals, 83 quadrupole couplings of various elements lay typically 10% from the measured ones, and within 25% four times in five, though small ones can be far off."}, "notes": ["The gradients are for atoms at rest. Vzz is the tensor's principal value of largest size. A coupling is the size of eQVzz/h, for the isotope's tabulated quadrupole moment Q (Stone, IAEA, INDC(NDS)-0833, 2021).", "Spin–orbit coupling is left out, which can move the gradients at and beside In. In our tests it moved some heavy elements' by next to nothing, and Bi's in Bi₂Se₃ by over half."], "caution": "Some of these results are doubtful; see the notes after them.", "structure": {"cell": {"a": 4.079, "c": 4.137}, "sites": [["Ti", "2e", 0, 0.5, 0.5], ["In", "1a", 0, 0, 0], ["Ga", "1c", 0.5, 0.5, 0]], "relaxed_in": "r²SCAN", "starting_structure": "a calculated one from the Alexandria database"}, "values": {"sites": {"Ti": {"Vzz_1e21_V_per_m2": 3.51, "asymmetry": 0.33, "isotope": "49Ti", "quadrupole_coupling_size_MHz": 20.9, "highest_NQR_line_MHz": 4.44}, "In": {"Vzz_1e21_V_per_m2": -14.5, "asymmetry": 0.0, "isotope": "115In", "quadrupole_coupling_size_MHz": 272, "highest_NQR_line_MHz": 45.3}, "Ga": {"Vzz_1e21_V_per_m2": -7.5, "asymmetry": 0.0, "Vzz_axis": "along c", "isotope": "69Ga", "quadrupole_coupling_size_MHz": 31.0, "highest_NQR_line_MHz": 15.5}}}, "ground_state": {"method": "r²SCAN", "program": "dft", "energy_above_hull_meV_per_atom": 64, "magnetic_order": "none"}, "notes_on_the_results": {"notes": ["By Löwdin's projections, Ga's p orbital along the axis of Vzz holds 1.03 electrons, and the two across it 0.78 each on average. These counts move charge from anions to cations, so they compare only between sites with like neighbours, and to about 0.03 electron. In our tests such counts followed large changes of a gradient, but not always those of about 10%.", "At Ti and In, a coarser mesh of k-points may change the gradient by up to a quarter, or by 0.04 × 10²¹ V/m² where it is small.", "The remaining notes are on the crystal's structure and ground state.", "Another structure of this formula, one from OQMD in space group P4/mmm too but with its atoms arranged differently, lies 40 meV per atom below the crystal."]}, "run_times": {"this_property": ["r²SCAN single point with electric field gradients (4 atoms, 14,400 k-points): 15 s on 16 vCPUs (AMD EPYC).", "r²SCAN single point with electric field gradients (4 atoms, 5,488 k-points): 19 s on 4 vCPUs (Intel Xeon).", "r²SCAN single point (4 atoms, 3,136 k-points): 49 s on 4 vCPUs (Intel Xeon).", "Together these used 8.5 vCPU-minutes."]}}